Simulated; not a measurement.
{"formula": "Cs2HgSe2", "space_group": "Pbam", "property": "relaxed structure and ground state", "method": {"name": "AM05", "program": "VASP 6.6.1", "in_general": "The crystal is relaxed with density functional theory in VASP, a plane-wave PAW code, using AM05, a GGA functional, with spin. DFT starts from a learned potential's guess (PET-MAD or PET-OMat) where that lies near the starting structure, and from the starting structure too where the guess goes far. A few collinear magnetic orders are tried wherever a moment survives, and the relaxation keeps the starting symmetry unless such an order lowers it. All this is at 0 K, for perfectly ordered crystals, without zero-point energy, spin–orbit coupling, a Hubbard U or long-range dispersion forces. VASP gives the energies, forces and stresses, and our own optimiser moves the atoms and the cell, with the stress corrected for the finite cutoff."}, "values": {"volume_Å3_per_atom": 42.26, "density_g_per_cm3": 4.91, "formation_energy_eV_per_atom": -0.879, "band_gap_eV": 1.94, "least_direct_gap_eV": 1.97, "magnetic_order": "none"}, "structure": {"cell": {"a": 8.351, "b": 10.515, "c": 4.812}, "sites": [["Cs", "4g", 0.1107, 0.3337, 0], ["Hg", "2b", 0, 0, 0.5], ["Se", "4h", 0.2338, 0.5928, 0.5]], "relaxed_in": "AM05", "starting_structure": "a measured one from the Crystallography Open Database", "before_relaxation": {"space_group": "Pbam", "cell": {"a": 8.185, "b": 10.33, "c": 4.711}, "sites": [["Cs", "4g", 0.1078, 0.3331, 0], ["Hg", "2b", 0, 0, 0.5], ["Se", "4h", 0.2302, 0.5944, 0.5]]}}, "measured": ["Measured at 100 K: a = 8.185 Å, b = 10.330 Å and c = 4.711 Å (Donsbach and Dehnen, Inorganic Chemistry Frontiers, 2016; COD 4349600). The relaxed volume is 6.1% larger. In the measured cell, the relaxed fractional coordinates put every atom within 0.04 Å of its measured place."], "notes_on_the_results": {"notes": ["Relaxed Cs₂HgSe₂: space group Pbam, 10 atoms in the primitive cell, 42.26 Å³ per atom, 4.91 g/cm³", "Neighbours: Cs has 6 Se (2 at 3.73, 2 at 3.78 and 2 at 3.83 Å) [distorted CsSe₆ trigonal prism]. Hg has 2 Se at 2.43 Å (180° apart). Se has 1 Hg at 2.43 Å and 6 Cs (2 at 3.73, 2 at 3.78 and 2 at 3.83 Å). The shortest Cs–Cs distance is 3.96 Å.", "Formation energy: −0.879 eV per atom, from bcc Cs (space group Im-3m), solid Hg (space group R-3m) and trigonal Se (space group P3_121).", "Magnetism: no moments survive from a start with parallel spins.", "Band gap (AM05): 1.94 eV, indirect, from the zone-boundary point k = (0.5, 0, 0) to Γ. The least direct gap is 1.97 eV, at Γ. Here k is in the reciprocal axes of the conventional cell."]}, "run_times": {"this_calculation": ["VASP, AM05 single point (10 atoms, 12 k-points, spin-polarised, light settings): 75 s on 16 vCPUs (AMD EPYC).", "The learned potential PET-OMat, finite-difference Hessian to precondition DFT's relaxation, 2 runs (10 atoms): 8 s each on 4 vCPUs (AMD EPYC).", "VASP, AM05 relaxation, 2 runs (10 atoms): 2.1 min (12 k-points, 5 steps) and 2.9 min (54 k-points, 3 steps) on 16 vCPUs.", "VASP, AM05 single point with band energies (10 atoms, 24 k-points, bands at 78 k-points): 3.0 min on 16 vCPUs (Intel Xeon).", "Together these used 2.5 vCPU-hours."]}}